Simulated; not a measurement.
{"formula": "Cs4Bi2CdCl12", "space_group": "R-3m", "property": "relaxed structure and formation energy", "method": {"name": "r²SCAN+rVV10", "program": "dft", "known_error": "On compounds with a large volume per atom in our tests, it missed measured formation enthalpies by 0.06 eV per atom and volumes by 1.7% on average. Its competing phases and elements may have used any of our builds. Put on one zero, their energies agreed within 0.13 meV per atom in nine of ten, but about one magnetic run in fifty ended in another state."}, "notes": ["A learned potential took the relaxation's first steps, and DFT finished it. No distortion of lower symmetry was looked for, except any that an order of spins or orbitals brings, so the crystal may be unstable against one.", "The values with spin–orbit coupling rest on a further run, with no atom moved. All the others leave it out. In our tests on four compounds of Pb, formation energies lay 0.12 eV per atom below measured enthalpies on average without the coupling, and 0.03 below with it.", "The hull is built from a list of measured and predicted phases of these elements, in the same method. Most of those were relaxed by a learned potential and then loosely by DFT, which in a few left the potential's cell as it was.", "Without spin–orbit coupling, which lowers free atoms of Tl, Pb, Bi and Po, the cohesive energy is too high.", "A label such as Cs1 counts that element's sites, in the structure's order.", "The formation energy is relative to bcc Cs, rhombohedral Bi, hcp Cd and Cl₂ molecules.", "Our list of phases has no other structure of this formula, so none was compared.", "Without spin–orbit coupling, the gap in r²SCAN+rVV10 of a compound of Pb, Bi or Po can be far wider than the real one, as it is in PbTe and Bi₂Te₃.", "With spin–orbit coupling a gap in r²SCAN+rVV10 is usually too narrow, so it needn't be nearer the real one than the gap without."], "caution": "Some of these results are doubtful; see the notes after them.", "structure": {"cell": {"a": 7.524, "c": 37.013}, "sites": [["Cs", "6c", 0, 0, 0.1258], ["Cs", "6c", 0, 0, 0.3765], ["Bi", "6c", 0, 0, 0.2454], ["Cd", "3a", 0, 0, 0], ["Cl", "18h", 0.1624, 0.8376, 0.9595], ["Cl", "18h", 0.166, 0.834, 0.2073]], "relaxed_in": "r²SCAN+rVV10", "before_relaxation": {"source": "a calculated one from the Open Quantum Materials Database", "space_group": "R-3m", "cell": {"a": 7.643, "c": 37.53}, "sites": [["Cs", "6c", 0, 0, 0.1254], ["Cs", "6c", 0, 0, 0.3759], ["Bi", "6c", 0, 0, 0.2458], ["Cd", "3a", 0, 0, 0], ["Cl", "18h", 0.1622, 0.8378, 0.9594], ["Cl", "18h", 0.1639, 0.8361, 0.2079]]}}, "values": {"formation_energy_eV_per_atom": -1.816, "energy_above_hull_meV_per_atom": 0, "cohesive_energy_eV_per_atom": 3.15, "band_gap_eV": 3.34, "density_g_per_cm3": 4.08, "volume_Å3_per_atom": 31.84, "magnetic_order": "none", "formation_energy_with_spin_orbit_eV_per_atom": -1.771, "band_gap_with_spin_orbit_eV": 2.9, "dimensions_of_bonding": 3, "is_polar": false, "nearest_neighbours_Å": {"Bi–Cl": 2.58, "Cd–Cl": 2.59, "Cs–Cl": 3.71}, "neighbours": {"Cs1": "12 Cl (3 at 3.71, 6 at 3.76 and 3 at 3.80 Å) [CsCl₁₂ cuboctahedron]", "Cs2": "12 Cl (9 at 3.76 and 3 at 3.81 Å) [CsCl₁₂ cuboctahedron]", "Bi": "6 Cl (3 at 2.58 and 3 at 2.84 Å) [BiCl₆ octahedron, angles 86 to 93°]", "Cd": "6 Cl at 2.59 Å [CdCl₆ octahedron]", "Cl1": "1 Cd at 2.59 Å, 1 Bi at 2.84 Å (Cd–Cl–Bi 177°) and 4 Cs (2 at 3.76, 1 at 3.80 and 1 at 3.81 Å)", "Cl2": "1 Bi at 2.58 Å and 4 Cs (1 at 3.71 and 3 at 3.76 Å)"}, "lowest_mixture_of_other_formulas": [{"formula": "Cs3Bi2Cl9", "space_group": "Pnma", "share_of_atoms": 0.737, "formation_energy_eV_per_atom": -1.798, "structure_is_from": "the Materials Project"}, {"formula": "CsCdCl3", "space_group": "P6_3/mmc", "share_of_atoms": 0.263, "formation_energy_eV_per_atom": -1.864, "structure_is_from": "the Materials Project"}], "energy_above_that_mixture_meV_per_atom": -1}, "measured": ["Measured: optical gap 3.2 eV (powder, diffuse reflectance)."], "notes_on_the_results": {"notes": ["Through its 6 Cl, Bi shares corners with 3 Cd. Through its 6 Cl, Cd shares corners with 6 Bi. That count leaves out Cs.", "The relaxed crystal is itself among the listed phases, one from OQMD.", "No moments survive from a start with parallel spins.", "Whether the band gap is direct is left open, since the calculated cell is nearly 2 copies of a smaller one, whose bands it folds together."]}, "run_times": {"relaxation_and_ground_state": ["r²SCAN+rVV10 single point, 3 runs (19 atoms): from 8 s (16 k-points) to 16 s (25 k-points, spin-polarised) on 4 vCPUs (AMD EPYC), summing to 36 s.", "r²SCAN+rVV10 relaxation (19 atoms, 25 k-points, 7 steps): 14 s on 16 vCPUs (AMD EPYC).", "r²SCAN+rVV10 single point with band energies (19 atoms, 25 k-points, bands at 26 k-points): 9 s on 16 vCPUs (AMD EPYC).", "r²SCAN+rVV10 single point with band energies (19 atoms, 25 k-points, bands at 5 k-points): 11 s on 4 vCPUs (AMD EPYC).", "r²SCAN+rVV10+SOC single point with band energies, 2 runs (19 atoms, 16 k-points): 17 s (bands at 7 k-points) and 26 s (with a search for the band edges over many further k-points) on 16 vCPUs.", "Together these used 21 vCPU-minutes."]}}